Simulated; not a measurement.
{"formula": "YMg3Cu3", "space_group": "P6_3/m", "property": "Bader charges", "method": {"name": "r²SCAN, with Bader's analysis of the density", "program": "our DFT code", "known_error": "In our tests on over 100 crystals, our DFT code's and VASP's mean charges of an element differed by 0.01 e in the median, and by about 0.3 e at most, in perchlorates, where our DFT code's match a calculation with all the electrons."}, "notes": ["A Bader charge is not an oxidation state: in a salt it's usually smaller, and in an alloy it also counts how the atoms share the space.", "Our own script averages the atoms' charges, and gives any maximum of the density on a bond between two like atoms of a non-metal or metalloid to those atoms.", "Electrons between the atoms, as in an electride, count as an atom's unless the density has a maximum there."], "values": {"mean_charges_e": {"Y": 1.62, "Mg": 1.32, "Cu": -1.86}, "mean_basin_volumes_Å3": {"Y": 16.2, "Mg": 9.0, "Cu": 28.7}}, "structure": {"cell": {"a": 8.203, "c": 4.436}, "sites": [["Y", "2c", "1/3", "2/3", 0.25], ["Mg", "6h", 0.262, 0.0321, 0.25], ["Cu", "6h", 0.4613, 0.4053, 0.25]], "relaxed_in": "r²SCAN", "starting_structure": "a calculated one from the Alexandria database"}, "ground_state": {"method": "r²SCAN", "program": "our DFT code", "energy_above_hull_meV_per_atom": 59, "magnetic_order": "none"}, "run_times": {"this_property": ["Our DFT code, r²SCAN single point with Bader charges (14 atoms, 396 k-points): 20 s on 16 vCPUs (Intel Xeon)."]}}